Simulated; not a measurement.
{"formula": "CsLi2(NH2)3", "space_group": "Cmcm", "property": "large polarons", "method": {"name": "r²SCAN+rVV10, by Fröhlich's model and Feynman's solution of it, from the band masses, the Born charges and the vibrations at Γ, with the response to a field in r²SCAN", "program": "dft", "known_error": "In our tests on six simple semiconductors and halides, the electrons' coupling lay within 20% of the value that follows from measurements in five (listed by Devreese, arXiv:cond-mat/0004497) and was half of it in CuCl (whose measured phonon we took from memory), and holes, edges of d or f bands and compounds of Pb, Bi or Po weren't tested."}, "notes": ["Masses are in electron masses, at the polar phonons' energy from each band edge, and α is the Fröhlich coupling. The model leaves out short-range forces, which can trap a carrier whatever its α.", "The remaining notes are on the crystal's structure and ground state.", "The gap in r²SCAN+rVV10 is typically 20 to 30% too narrow, by our tests."], "caution": "Some of these results are doubtful; see the notes after them.", "structure": {"cell": {"a": 8.626, "b": 10.992, "c": 5.362}, "sites": [["Cs", "4c", 0, 0.2052, 0.25], ["Li", "8e", 0.3561, 0, 0], ["N", "4c", 0, 0.5966, 0.25], ["N", "8g", 0.2268, 0.9027, 0.25], ["H", "8g", 0.0913, 0.6559, 0.25], ["H", "8g", 0.1181, 0.9397, 0.25], ["H", "8g", 0.2026, 0.812, 0.25]], "relaxed_in": "r²SCAN+rVV10", "starting_structure": "a measured one from the Crystallography Open Database"}, "values": {"electron_frohlich_coupling": null, "electron_polaron_binding_meV": null, "electron_polaron_mass_m_e": null, "hole_frohlich_coupling": null, "hole_polaron_binding_meV": null, "hole_polaron_mass_m_e": null, "mean_longitudinal_polar_phonon_meV": null}, "ground_state": {"method": "r²SCAN+rVV10", "program": "dft", "energy_above_hull_meV_per_atom": 0, "magnetic_order": "none"}, "notes_on_the_results": {"notes": ["A vibration at Γ is imaginary, at 123i cm⁻¹, so the crystal would distort. That vibration's kinetic energy is 77% H and 16% Li.", "ε∞ is 2.78. What follows is for the undistorted crystal, and leaves out any vibration that stays imaginary with the long wave's own field. By the others, 1/ε∞ − 1/ε₀, as a mean over directions, is 0.253. The longitudinal polar modes that screen most lie between 12 and 77 meV. One mean stands for them only roughly. Of all this, only ε∞ counts as a value.", "Electrons, at Γ: the conductivity mass is 0.47, and α uses ⟨√m⟩² = 0.47. Summed over the polar modes, α is 3.84, and with a mean phonon of 33 meV the length √(ħ/2mω) is 15.7 Å. The polaron is bound by 134 meV, and its mass is 1.1. None of these numbers for the electrons counts as a value, since the crystal would distort.", "Holes, at Γ: the conductivity mass is 1.3, and α uses ⟨√m⟩² = 1.8. Summed over the polar modes, α is 7.72, and with a mean phonon of 31 meV the length √(ħ/2mω) is 8.3 Å. The polaron is bound by 288 meV, and its mass is 180. With the band's anisotropy, the coupling is taken to add to the polaron's mass as α = 10.39 would in a round band. By direction and band, the masses run from about 0.52 to 4.5 or more, so one mass stands for them only roughly. The polaron's binding and mass are unsure, since so strongly coupled a carrier may well trap itself and hop, which a large polaron's model doesn't describe. None of these numbers for the holes counts as a value, since the crystal would distort.", "The remaining notes are on the crystal's structure and ground state.", "Learned potentials relaxed some other structures of this formula and put them higher, and DFT didn't calculate them, so one may still be lower."]}, "run_times": {"this_property": ["r²SCAN+rVV10 finite-difference Γ-point phonons with their ground state (24 atoms, 75 k-points): 85 s on 16 vCPUs (AMD EPYC).", "r²SCAN DFPT permittivity and Born charges with their ground state (24 atoms, 75 k-points, further k-points of its own for the field's response): 15 s on 16 vCPUs (AMD EPYC).", "r²SCAN+rVV10 single point with band energies (24 atoms, 48 k-points, bands at 56 k-points): 7 s on 16 vCPUs (AMD EPYC).", "Together these used 29 vCPU-minutes."]}}